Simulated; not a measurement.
{"formula": "CuScSnSe3", "space_group": "P2_1/m", "property": "refractive index and optical absorption", "method": {"name": "r²SCAN by independent particles, moved to HSE06's gap, without excitons, local fields, phonons or spin–orbit coupling", "program": "dft", "known_error": "In our tests on 54 crystals with direct gaps over 1.2 eV, it missed the refractive index measured below the gap by 3% on average, while Abbe numbers were about a quarter too high, and absorption near the edge was often only half the measured."}, "notes": ["The onsets share the error of HSE06's gap. In our tests on 80 compounds of Cu or Ag, HSE06 missed the measured gap by 0.35 eV on average, and was usually too narrow.", "Coordinates of k are in the reciprocal axes of the conventional cell.", "The remaining notes are on the crystal's structure and ground state.", "r²SCAN puts Cu's and Ag's filled d levels too high, so such a compound's gap is typically 0.6 to 1.1 eV too narrow, and can close."], "caution": "Some of these results are doubtful; see the notes after them.", "values": {"refractive_index_at_long_wavelengths": 3.21, "electronic_permittivity": 10.3, "refractive_index_at_589_nm": 3.9, "refractive_index_at_589_nm_by_polarisation": {"at 53° from a": 3.76, "at 36° from c": 3.92, "along b": 4.01}, "birefringence_at_long_wavelengths": 0.109, "birefringence_at_589_nm": 0.249, "abbe_number": null, "onset_of_direct_absorption_at_1_per_μm_eV": 2.01, "onset_above_band_gap_eV": 0.64, "onset_of_direct_absorption_at_10_per_μm_eV": 2.58, "direct_absorption_at_589_nm_per_μm": 1.9, "efficiency_of_an_ideal_solar_cell_0.5_μm_thick_by_direct_absorption_percent": 14.6}, "structure": {"cell": {"a": 4.007, "b": 10.184, "c": 6.933, "beta": 106.37}, "sites": [["Cu", "2e", 0.4325, 0.25, 0.9379], ["Sc", "2a", 0, 0, 0], ["Sn", "2e", 0.607, 0.25, 0.5147], ["Se", "2e", 0.0552, 0.25, 0.1539], ["Se", "4f", 0.3712, 0.0551, 0.7313]], "relaxed_in": "r²SCAN", "starting_structure": "a calculated one from the Alexandria database"}, "ground_state": {"method": "r²SCAN", "program": "dft", "energy_above_hull_meV_per_atom": 37, "magnetic_order": "none"}, "notes_on_the_results": {"notes": ["Every transition is moved up by 0.61 eV, which makes the least direct gap 1.86 eV, as in HSE06. The band gap in HSE06 is 1.37 eV, and without phonons nothing is absorbed between the two.", "The transition across r²SCAN's least direct gap, at the zone-boundary point k = (0, 0, 0.5), is weak: its Kane energy 2|p|²/m is 0.14 eV, as a mean over polarisations. The first transition at that point whose mean Kane energy is 1 eV or more lies 0.92 eV higher.", "Some polarisation reaches 1 per μm at 1.90 eV, and at 2.14 eV all of them do, a spread of 0.25 eV. The first polarisation lies perpendicular to the bc plane and the last nearly perpendicular to the ab plane, 82° apart.", "Up to 9 eV, the mean ε₂, smoothed by 0.1 eV, has a peak of 18 at 3.2 eV.", "Light of 589 nm lies above the direct gap, so the index there is the real part of a complex one, which we haven't tested and which can change fast with the wavelength. The mean index rises by 0.8436 from 656 to 486 nm, for an Abbe number of 3.4, which doesn't count, since the crystal absorbs at or near those wavelengths.", "Sunlight (AM1.5G) offers 33.9 mA/cm² above the band gap of 1.37 eV, of which a film 500 nm thick on a mirror, with no reflection at its front, absorbs 15.1 by direct transitions. With only the radiative loss of a perfect absorber with that gap, a film's efficiency would be 14.6%. With so indirect a gap a real film also absorbs with a phonon's help, as silicon does, and could be far more efficient.", "Spin–orbit coupling, which is left out, narrows the least direct gap by 0.07 eV, and may move the onsets by as much."]}, "run_times": {"this_property": ["HSE06 single point with band energies (12 atoms, 56 k-points, bands at 5 k-points): 25 s on 16 vCPUs (AMD EPYC).", "HSE06 single point (12 atoms, 56 k-points): 23 s on 16 vCPUs (AMD EPYC).", "r²SCAN single point with independent-particle optics (12 atoms, 128 k-points, 64-point k-mesh for the optics, 153 bands, k·p interpolation between the k-points): 1.7 min on 4 vCPUs (AMD EPYC).", "r²SCAN single point with independent-particle optics (12 atoms, 128 k-points, 1 k-point for the optics, 28 empty bands): 50 s on 4 vCPUs (AMD EPYC).", "Together these used 23 vCPU-minutes."]}}